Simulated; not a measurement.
{"formula": "TlBaMnBr5", "space_group": "C2/c", "property": "Bader charges", "method": {"name": "r²SCAN+U+rVV10 (U = 1.7 eV on Mn), with Bader's analysis of the density", "program": "our DFT code", "known_error": "In our tests on over 100 crystals, our DFT code's and VASP's mean charges of an element differed by 0.01 e in the median, and by about 0.3 e at most, in perchlorates, where our DFT code's match a calculation with all the electrons."}, "notes": ["A Bader charge is not an oxidation state: in a salt it's usually smaller, and in an alloy it also counts how the atoms share the space.", "Our own script averages the atoms' charges, and gives any maximum of the density on a bond between two like atoms of a non-metal or metalloid to those atoms.", "The values leave out spin–orbit coupling.", "The remaining notes are on the crystal's structure and ground state.", "In our tests on five chlorides and bromides, the gap in r²SCAN with a U was up to 1.5 eV too narrow.", "With spin–orbit coupling a gap in r²SCAN+U+rVV10 is usually too narrow, so it needn't be nearer the real one than the gap without.", "r²SCAN+U+rVV10 can choose the wrong magnetic order, or give one to a crystal that really has none."], "caution": "The crystal's structure or ground state is in some doubt; see the notes after the results.", "values": {"mean_charges_e": {"Tl": 0.74, "Ba": 1.57, "Mn": 1.32, "Br": -0.72}, "mean_basin_volumes_Å3": {"Tl": 35.4, "Ba": 28.6, "Mn": 15.3, "Br": 44.0}}, "structure": {"cell": {"a": 9.517, "b": 13.19, "c": 10.412, "beta": 109.88}, "sites": [["Tl", "4e", 0, 0.365, 0.25], ["Ba", "4a", 0, 0, 0], ["Mn", "4e", 0, 0.6811, 0.25], ["Br", "4e", 0, 0.1258, 0.25], ["Br", "8f", 0.1482, 0.206, 0.6493], ["Br", "8f", 0.1568, 0.4266, 0.9479]], "relaxed_in": "r²SCAN+U+rVV10 (U = 1.7 eV on Mn)", "starting_structure": "a calculated one from the Alexandria database"}, "ground_state": {"method": "r²SCAN+U+rVV10", "program": "our DFT code", "energy_above_hull_meV_per_atom": 131, "magnetic_order": "antiferromagnetic", "kind_of_order_is_decided_in_this_method": false}, "notes_on_the_results": {"notes": ["The basins leave out 3% of the cell, where the density is under 0.001 electrons per bohr³.", "The remaining notes are on the crystal's structure and ground state.", "The magnetic order is undecided, since the lowest states are too close to rank with confidence.", "The gap depends on the order: in r²SCAN+U+rVV10 and on the same k-points, another state, with a net moment of 5.0 μB per formula unit, has a gap that is 0.07 eV narrower."]}, "run_times": {"this_property": ["Our DFT code, r²SCAN+U+rVV10 single point with Bader charges (16 atoms, 84 k-points, spin-polarised): 2.7 min on 16 vCPUs (Intel Xeon)."]}}